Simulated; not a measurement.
{"series": "Permittivity and gap: perovskite CaTiO₃ with 1 M for Ti and 2 La for Ca in 8 formula units, in the lowest arrangement found, stress-free", "what_changes": "M", "about": "These values are gathered from the members' own records, and the series may have further members that aren't given here. A pair of members is compared in the methods that have both. The methods disagree on it if two put it in opposite orders, each by more than any stated margin, and it's otherwise too close to tell if one is within that margin. Signs are counted likewise. A percentage is null where the mean size is within the margin. Agreement between methods doesn't show that they're right.", "quantities": [{"quantity": "1000 over the mean static permittivity", "methods_and_checks": ["DFT in VASP at 0 K, in small ordered cells, from structures that the learned potential PET-MAD proposed. Each functional has its own relaxations. A ferroelectric cell's permittivity is that of one frozen domain. So a dopant or strain that makes it more polar can lower it here, and yet raise it at room temperature, by bringing the Curie point nearer. No such permittivity has a check against measurements. Of the checks against measurements that bear on such cells, r²SCAN+rVV10 passed 2 and missed 3, as the members' records say. It missed the check of changes with doping and alloying. A doped cell is one arrangement in one shape of cell, either of which can decide the sign of a change. Undoped CaTiO₃'s permittivity in r²SCAN+rVV10 is about 290 to 590 along its axes, against a measured 170 at room temperature (quoted by Železný and others)."], "members": [{"member": "Mg", "note": "As the cell repeats, its added La and Mg atoms form endless rows of sites under 4 Å apart. By formal charges, its ions' shifts give a polarisation in µC/cm² of 7.5 in r²SCAN+rVV10, 8.7 in PBEsol and 4.2 in the LDA. Its own record lists a doubt.", "r²SCAN+rVV10": 8.6, "PBEsol": 8.2, "LDA": 9.0}, {"member": "Zn", "note": "As the cell repeats, its added La and Zn atoms form endless rows of sites under 4 Å apart. By formal charges, its ions' shifts give a polarisation in µC/cm² of 8.7 in r²SCAN+rVV10, 9.7 in PBEsol and 4.9 in the LDA. Its own record lists a doubt.", "r²SCAN+rVV10": 8.7, "PBEsol": 8.1, "LDA": 8.9}], "agreement": {"margin": 0.3, "all methods": {"on_each_member's_sign": {"agree": 2, "disagree": 0}, "on_each_pair's_order": {"agree": 0, "disagree": 0, "too_close_to_tell": 1}}, "PBEsol against r²SCAN+rVV10": {"on_each_member's_sign": {"agree": 2, "disagree": 0}, "on_each_pair's_order": {"agree": 0, "disagree": 0, "too_close_to_tell": 1}, "mean_difference": -0.5, "mean_absolute_difference_as_percent_of_the_mean_size": 5.8, "mean_absolute_difference_in_changes_between_members_as_percent_of_their_mean_size": null}, "LDA against r²SCAN+rVV10": {"on_each_member's_sign": {"agree": 2, "disagree": 0}, "on_each_pair's_order": {"agree": 0, "disagree": 0, "too_close_to_tell": 1}, "mean_difference": 0.3, "mean_absolute_difference_as_percent_of_the_mean_size": 3.5, "mean_absolute_difference_in_changes_between_members_as_percent_of_their_mean_size": null}}}, {"quantity": "the permittivity between fields of ±1 MV/cm along the most polarisable axis", "methods_and_checks": ["DFT in VASP at 0 K, in small ordered cells, from structures that the learned potential PET-MAD proposed. Each functional has its own relaxations. Of the checks against measurements that bear on such cells, r²SCAN+rVV10 passed none and missed 1, as the members' records say. A doped cell is one arrangement in one shape of cell, either of which can decide the sign of a change."], "members": [{"member": "Mg", "note": "As the cell repeats, its added La and Mg atoms form endless rows of sites under 4 Å apart. Its own record lists a doubt.", "r²SCAN+rVV10": 123.0, "PBEsol": 134.0, "LDA": 103.0}, {"member": "Zn", "note": "As the cell repeats, its added La and Zn atoms form endless rows of sites under 4 Å apart. Its own record lists a doubt.", "r²SCAN+rVV10": 127.0, "PBEsol": 137.0, "LDA": 107.0}], "agreement": {"margin": 3.2, "all methods": {"on_each_member's_sign": {"agree": 2, "disagree": 0}, "on_each_pair's_order": {"agree": 0, "disagree": 0, "too_close_to_tell": 1}}, "PBEsol against r²SCAN+rVV10": {"on_each_member's_sign": {"agree": 2, "disagree": 0}, "on_each_pair's_order": {"agree": 0, "disagree": 0, "too_close_to_tell": 1}, "mean_difference": 10.5, "mean_absolute_difference_as_percent_of_the_mean_size": 8.4, "mean_absolute_difference_in_changes_between_members_as_percent_of_their_mean_size": 25.0}, "LDA against r²SCAN+rVV10": {"on_each_member's_sign": {"agree": 2, "disagree": 0}, "on_each_pair's_order": {"agree": 1, "disagree": 0}, "mean_difference": -20.0, "mean_absolute_difference_as_percent_of_the_mean_size": 16.0, "mean_absolute_difference_in_changes_between_members_as_percent_of_their_mean_size": 0.0}}}, {"quantity": "the gap, in eV", "methods_and_checks": ["DFT in VASP at 0 K, in small ordered cells, from structures that the learned potential PET-MAD proposed. Each functional has its own relaxations, but for the hybrids and any G₀W₀, which are on the r²SCAN+rVV10 structures. Of the checks against measurements that bear on such cells, HSE06 passed 1 and missed none, as the members' records say. A doped cell is one arrangement in one shape of cell, either of which can decide the sign of a change."], "members": [{"member": "Mg", "note": "As the cell repeats, its added La and Mg atoms form endless rows of sites under 4 Å apart. Its own record lists a doubt.", "r²SCAN+rVV10": 2.7, "PBEsol": 2.33, "LDA": 2.24, "HSE06": 3.86, "dielectric-dependent hybrid": 3.88}, {"member": "Zn", "note": "As the cell repeats, its added La and Zn atoms form endless rows of sites under 4 Å apart. Its own record lists a doubt.", "r²SCAN+rVV10": 2.07, "PBEsol": 1.76, "LDA": 1.59, "HSE06": 3.37, "dielectric-dependent hybrid": 3.34}], "agreement": {"margin": 0.02, "all methods": {"on_each_member's_sign": {"agree": 2, "disagree": 0}, "on_each_pair's_order": {"agree": 1, "disagree": 0}}, "PBEsol against r²SCAN+rVV10": {"on_each_member's_sign": {"agree": 2, "disagree": 0}, "on_each_pair's_order": {"agree": 1, "disagree": 0}, "mean_difference": -0.34, "mean_absolute_difference_as_percent_of_the_mean_size": 14.3, "mean_absolute_difference_in_changes_between_members_as_percent_of_their_mean_size": 9.5}, "LDA against r²SCAN+rVV10": {"on_each_member's_sign": {"agree": 2, "disagree": 0}, "on_each_pair's_order": {"agree": 1, "disagree": 0}, "mean_difference": -0.47, "mean_absolute_difference_as_percent_of_the_mean_size": 19.7, "mean_absolute_difference_in_changes_between_members_as_percent_of_their_mean_size": 3.2}, "HSE06 against r²SCAN+rVV10": {"on_each_member's_sign": {"agree": 2, "disagree": 0}, "on_each_pair's_order": {"agree": 1, "disagree": 0}, "mean_difference": 1.23, "mean_absolute_difference_as_percent_of_the_mean_size": 51.6, "mean_absolute_difference_in_changes_between_members_as_percent_of_their_mean_size": 22.2}, "dielectric-dependent hybrid against r²SCAN+rVV10": {"on_each_member's_sign": {"agree": 2, "disagree": 0}, "on_each_pair's_order": {"agree": 1, "disagree": 0}, "mean_difference": 1.22, "mean_absolute_difference_as_percent_of_the_mean_size": 51.4, "mean_absolute_difference_in_changes_between_members_as_percent_of_their_mean_size": 14.3}}}]}